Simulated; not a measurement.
{"material": "amorphous C₅₉H₄₁ at 1.991 g/cm³", "family": "covalent amorphous films", "design": {"base": "C", "second": "H", "second_percent": 41, "third": null, "third_percent": 0, "fourth": null, "fourth_percent": 0, "packing": 80}, "nominal_atomic_percent": {"C": 59.0, "H": 41.0}, "method": "Learned potentials (NEPs) cooled 6 melts of about 141 atoms (starting temperature 4000 K) at 8.8 to 35 K/ps, at the design's density. Of several coolings of each, the amorphous one of lowest energy was annealed by the learned potential PET-MAD. The amorphous ones were 5 from NEP89. r²SCAN+rVV10 then relaxed each glass's atoms at 0 K. Springs hindered gas molecules from forming while it was hot, and where there is Si they also hinder any O from bonding to C or H. The density is an input. So fast a quench leaves far more dangling bonds than a real film has, and the composition may really crystallise or unmix. VASP then calculated the cells in r²SCAN+rVV10 at one k-point, without spin. A cell counts as relaxed if no force is over 0.15 eV/Å. A learned potential proposes how the ions follow a strain or a field, and directions in which it slides are pinned. That can leave one cell's modulus a fifth too high. The moduli are Voigt's averages, an upper bound. Neighbours are counted within 0.4 Å of the sum of their covalent radii but not across four-membered rings, and their means are over the atoms other than hydrogen. The mean bond length averages each kind of bond's median, and leaves out bonds to hydrogen. The formation energy is from the elements' crystals and molecules, whose runs had their own cutoff and k-meshes, with no correction. The electrons' responses are plain r²SCAN's. The spectrum is of independent electrons on a finer mesh, with the empty bands raised by HSE06's shift. The index is at 633 nm, from ε∞ in a finite field, with that spectrum's dispersion. A defect's absorption can pull a cell's index below √ε∞.", "check_against_measurements": {"summary": "Against measurements on deposited films, at their measured densities, this method's mean error, and its root-mean-square error in a change, were: Young's modulus 15% high and 31% (9 cases, and 4 with no value); index 31% high and 76% (10 cases, and 7 with no value); dielectric constant κ 4% low and 23% (13 cases, and 1 with no value). Over amorphous materials of all sorts, they were 1% high and 2% for 50 bond lengths, and 1% high and 13% for 53 coordination numbers. The index did no better than predicting no change. No formation energy or thermal conductivity was compared.", "properties": {"Young's modulus": {"bar": "missed, with an error in a change of 31%, against a bar of 22% and 143% for predicting no change", "least_change_taken_as_resolved": "37%"}, "dielectric constant κ": {"bar": "missed, with an error in a change of 23%, against a bar of 15% and 40% for predicting no change", "least_change_taken_as_resolved": "27%"}, "mean bond length": {"bar": "missed, with an error in a change of 2.7% among films, against a bar of 2% and 22% for predicting no change", "least_change_taken_as_resolved": "4%"}, "mean coordination number": {"bar": "missed, with an error in a change of 13% (15% among films), against a bar of 10% and 69% for predicting no change", "least_change_taken_as_resolved": "17%"}}, "failed": {"refractive index": "an error in a change of 76%, against a bar of 3.5% and 18% for predicting no change"}}, "caution": "Some of these results are doubtful; see the notes after them.", "density_g_per_cm3": {"mean": 1.991, "standard_error": 0.0, "cells": 5}, "youngs_modulus_gpa": {"mean": 179.023, "standard_error": 4.406, "cells": 5}, "mean_coordination": {"mean": 3.439, "standard_error": 0.02, "cells": 5}, "mean_bond_length_angstrom": {"mean": 1.483, "standard_error": 0.01, "cells": 5}, "formation_energy_ev_per_atom": {"mean": 0.163, "standard_error": 0.014, "cells": 5}, "pressure_gpa": {"mean": 8.97, "standard_error": 0.788, "cells": 5}, "reuss_lower_bound_on_youngs_modulus_gpa": 153.893, "neighbours": {"C": {"C": {"number": 2.743, "median_distance_angstrom": 1.483}, "H": {"number": 0.695, "median_distance_angstrom": 1.087}}, "H": {"C": {"number": 1.0, "median_distance_angstrom": 1.087}}}, "notes_on_the_results": {"remarks": ["1 of the 6 melts ended with crystallites or stacked layers, and is left out.", "Cell 1 gave no response to a field. Its gap in r²SCAN is under 0.25 eV, which is too narrow for a finite field.", "Cell 3 gave no response to a field. Its gap in r²SCAN is under 0.25 eV, which is too narrow for a finite field.", "Cell 4 gave no response to a field. Its ε∞ was very uneven or far too large, as a level in the gap can make it, and is left out.", "HSE06's highest filled and lowest empty levels at Γ, which may be a defect's, lie 0.38, 0.53, 0.53 eV apart in the cells. It puts the six levels on each side of the gap 0.63 eV further apart, on average, than r²SCAN does."]}, "run_times": ["melt and quenches on learned NEPs in LAMMPS, and an anneal on PET-MAD-S 1.6, 6 runs (141 to 142 atoms): 5,806 to 9,908 s each on 4 vCPUs (AMD EPYC, Intel Xeon).", "r²SCAN+rVV10 relaxation in VASP, 5 runs (141 to 142 atoms): 547 to 2,026 s each on 16 vCPUs (AMD EPYC).", "r²SCAN response to a field in VASP, with no result, 2 runs: 51 to 62 s each on 16 vCPUs (AMD EPYC).", "r²SCAN+rVV10 elastic constants in VASP, 5 runs (141 to 142 atoms): 725 to 1,392 s each on 16 vCPUs (AMD EPYC).", "HSE06 levels in VASP, 3 runs (141 to 142 atoms): 95 to 438 s each on 16 vCPUs (AMD EPYC).", "r²SCAN optical spectrum in VASP, 3 runs (141 to 142 atoms): 394 to 512 s each on 16 vCPUs (AMD EPYC).", "r²SCAN response to a field in VASP (142 atoms): 2,065 s on 16 vCPUs (AMD EPYC).", "r²SCAN+rVV10 force constants in VASP (142 atoms): 417 s on 16 vCPUs (Intel Xeon)."]}